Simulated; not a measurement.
{"step": "MoCl5* + SiH3* → MoCl4* + SiH3Cl*", "face": "Mo(111)", "about": "Part of a network of reactions for the thermal atomic layer deposition of Mo on itself. The slab was cut from the crystal at rev-vdW-DF2's lattice (a = 3.149 Å), and is 9.7 Å thick, with its lowest 50% of atoms held. In rev-vdW-DF2 its surface energy is 8% above that of the lowest face that was tried, (110). In rev-vdW-DF2's tests of this slab with Cl, CO and an adatom, a finer k-mesh than the energies' moved an energy of adsorption by up to 0.03 eV (1.5%), a wider cell (where the site was the same) by 0.010 eV (0.6%), and more held layers by 0.06 eV (3.7%), where the percentages are of those energies' mean size.", "method": "Plane-wave PAW DFT in our DFT code. rev-vdW-DF2 made the structures and vibrations, from starts that learned potentials proposed, and r²SCAN+rVV10, optB88-vdW and RPBE are single points on those structures. optB88-vdW is close kin to rev-vdW-DF2, so their agreement shows little, and RPBE has no dispersion, so it binds large fragments too weakly. A star marks what is adsorbed. Each fragment is alone in its cell on a clean face, where a film that grows is crowded and rough. Energies are electronic, with no zero-point energy unless they say so. The slab is Mo84, with its lowest 42 atoms held, in a cell of 1.20 nm² by 27.5 Å, with a dipole correction. Its k-mesh is 2×2 shifted for structures and 3×3 shifted for energies, which are extrapolated from a Gaussian smearing of 0.2 eV. Each energy had a search for lower electronic states. rev-vdW-DF2's also tested for a magnet, and the other methods have spin only where it found one. Reactants and products are each at their lowest found, and apart, from runs that aren't among those timed here. For a metal complex that any cycle doses, a whole silane, H2, O2, O3 and N2O, that is only among the forms in which it lands from the gas.", "search": "The learned potential PET-MAD began 36 scans and 80 guesses with the bonds half made, and refined the lowest.", "known_errors": ["Against 9 binding energies of H, O and small molecules on Ru, Rh and Ir, derived from measurements, the mean absolute error was 0.33 eV (29% of the mean size) in rev-vdW-DF2, 0.49 (43%) in r²SCAN+rVV10, 0.33 (29%) in optB88-vdW and 0.29 (25%) in RPBE. In rev-vdW-DF2, all of them were too strong. RPBE's error is mostly that of NH₃ and two alkanes, which it binds too weakly or not at all. In rev-vdW-DF2, 7 differences between them of over 0.2 eV (0.61 on average) were 25% off, and 100% had the right sign. So rev-vdW-DF2 missed our pass mark (0.2 eV and 25%, with differences under 50% off and 85% right in sign). Trends between faces are barely tested. No measured case had a halogen, a precursor or a large ligand, or was on Mo or a compound.", "In all 26 whole reactions that were checked against tabulated enthalpies (of metal halides, carbonyls and RuO₄), all four methods put the way from the gaseous precursor to the film too far uphill, by a mean 1.6 to 1.9 eV a molecule (47% to 57% of the mean size). Their spread doesn't show this error, and how it's shared among the steps is unknown.", "A random 162 steps were searched again on PET-MAD alone, about three times as hard and from another seed. In rev-vdW-DF2 its top was over 0.1 eV lower (about 14% of a typical barrier) in 24, and that much higher in 11. Only 10 of the lower ones were converged saddles that lead to the products, and those were at most 0.5 eV lower.", "As a test of the program alone, VASP made r²SCAN+rVV10 single points on the same structures for 1099 steps of smaller fragments without spin. Its barriers differed from our DFT code's by a mean 0.004 eV (0.6% of their mean size), and by at most 0.03."], "outcome": "Its barrier is unknown, which doesn't show that the step is slow. The search with the potential found no path from these reactants to these products.", "reaction_energy_eV": {"rev-vdW-DF2": 1.41, "r²SCAN+rVV10": 1.66, "optB88-vdW": 1.15, "RPBE": 1.2, "range": "0.51 eV, 38% of their mean size (0.51 eV without RPBE)", "signs": "agree"}, "run_times": ["a search for a fragment's poses with the learned potential PET-MAD (90 atoms): 854 s on 16 vCPUs (Intel Xeon).", "a search for a step's saddles with the learned potential PET-MAD (94 atoms): 1,779 s on 16 vCPUs (AMD EPYC)."]}